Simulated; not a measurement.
{"formula": "Li3BO3", "space_group": "P2_1/c", "property": "relaxed structure and ground state", "method": {"name": "r²SCAN0", "program": "dft", "in_general": "The crystal is relaxed with density functional theory in a plane-wave PAW code, using r²SCAN0, a hybrid of r²SCAN with a quarter of exact exchange, with spin. DFT starts from a learned potential's guess (PET-MAD or PET-OMat) where that lies near the starting structure, and from the starting structure too where the guess goes far. A few collinear magnetic orders are tried wherever a moment survives, and the relaxation keeps the starting symmetry unless such an order lowers it. All this is at 0 K, for perfectly ordered crystals, without zero-point energy, spin–orbit coupling, a Hubbard U or long-range dispersion forces. Here r²SCAN relaxes each crystal first and searches its magnetic orders. r²SCAN0 then relaxes it again on a coarser k-mesh, and its energy is corrected to the usual mesh by the change that r²SCAN shows between the two. In HSE06, where we tested it, that leaves an error of about 2 meV per atom in an insulator, and up to 20 in a metal. Where both functionals give a crystal no moments and a gap of over 0.15 eV, and r²SCAN shows that the coarser mesh displaces its structure, that is corrected in the same way."}, "structure": {"cell": {"a": 3.218, "b": 9.087, "c": 8.223, "beta": 100.97}, "sites": [["Li", "4e", 0.0096, 0.2323, 0.4836], ["Li", "4e", 0.2242, 0.0235, 0.8882], ["Li", "4e", 0.4075, 0.5724, 0.8671], ["B", "4e", 0.3024, 0.1862, 0.2461], ["O", "4e", 0.1365, 0.1736, 0.7217], ["O", "4e", 0.2728, 0.0936, 0.1122], ["O", "4e", 0.4733, 0.1377, 0.4016]], "relaxed_in": "r²SCAN0", "starting_structure": "a measured one from the Crystallography Open Database", "before_relaxation": {"space_group": "P2_1/c", "cell": {"a": 3.265, "b": 9.18, "c": 8.316, "beta": 101.05}, "sites": [["Li", "4e", 0.0066, 0.233, 0.4825], ["Li", "4e", 0.229, 0.0229, 0.887], ["Li", "4e", 0.4068, 0.5712, 0.8669], ["B", "4e", 0.302, 0.1859, 0.246], ["O", "4e", 0.1388, 0.1751, 0.7218], ["O", "4e", 0.2755, 0.0936, 0.1138], ["O", "4e", 0.4744, 0.1388, 0.4004]]}}, "values": {"volume_Å3_per_atom": 8.43, "density_g_per_cm3": 2.24, "formation_energy_eV_per_atom": -2.459, "band_gap_eV": 8.53, "least_direct_gap_eV": 8.53, "magnetic_order": "none"}, "measured": ["Measured at an unlisted temperature: a = 3.265 Å, b = 9.180 Å, c = 8.316 Å and β = 101.05° (Stewner, Acta Crystallographica B 27, 904, 1971; COD 2106065). The relaxed volume is 3.5% smaller. In the measured cell, the relaxed fractional coordinates put every atom within 0.03 Å of its measured place."], "notes_on_the_results": {"notes": ["Relaxed Li₃BO₃: space group P2_1/c, 28 atoms in the primitive cell, 8.43 Å³ per atom, 2.24 g/cm³", "Neighbours: Li1 has 5 O (4 at 1.93 to 2.00 and 1 at 2.42 Å). Li2 has 4 O (2 at 1.92, 1 at 1.93 and 1 at 1.94 Å) [LiO₄ tetrahedron, angles 96 to 115°]. Li3 has 4 O at 1.94 to 1.99 Å [LiO₄, with angles of 99 to 125°; 1 more O at 2.55 Å]. B has 3 O (2 at 1.37 and 1 at 1.38 Å). O1 has 1 B at 1.38 Å and 5 Li (4 at 1.92 to 1.99 and 1 at 2.42 Å). O2 and O3 have 1 B at 1.37 Å and 4 Li at 1.92 to 2.00 Å. The shortest Li–B distance is 2.31 Å and Li–Li 2.34 Å.", "Formation energy: −2.459 eV per atom, from bcc Li (space group Im-3m), α-rhombohedral B (space group R-3m) and O₂ molecules.", "Magnetism: no moments.", "r²SCAN had relaxed the crystal to 8.59 Å³ per atom.", "Band gap (r²SCAN0): 8.53 eV, direct, at Γ. On this structure r²SCAN's gap is 6.25 eV, and direct."]}, "run_times": {"this_calculation": ["The learned potential PET-MAD, first guess at the structure, which DFT may not use (28 atoms): 15 s on 4 vCPUs (Intel Xeon).", "r²SCAN single point, 3 runs (28 atoms): from 4 s (48 k-points, spin-polarised) to 14 s (180 k-points) on 16 vCPUs, summing to 25 s.", "r²SCAN single point (28 atoms, 20 k-points): 4 s on 4 vCPUs (AMD EPYC).", "r²SCAN relaxation (28 atoms, 48 k-points, 5 steps): 10 s on 16 vCPUs (AMD EPYC).", "r²SCAN0 relaxation (28 atoms, 20 k-points, 6 steps): 44 s on 16 vCPUs (AMD EPYC).", "r²SCAN single point with band energies (28 atoms, 48 k-points, bands at 106 k-points): 25 s on 16 vCPUs (Intel Xeon).", "r²SCAN single point with band energies (28 atoms, 48 k-points, bands at 15 k-points): 14 s on 4 vCPUs (Intel Xeon).", "r²SCAN0 single point (28 atoms, 20 k-points): 10 s on 16 vCPUs (AMD EPYC).", "Together these used 33 vCPU-minutes."]}}